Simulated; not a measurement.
{"formula": "TbHo3S6", "space_group": "P2_1/m", "property": "point defect", "of": {"defect": "Ho vacancy", "site": ["Ho", "2e", 0.1611, 0.25, 0.5843]}, "method": {"name": "r²SCAN supercell at one k-point, searched from several starting structures in PBEsol, corrected for its size, and set against HSE06's band edges", "program": "VASP 6.6.1, with our DFT code for the band edges and the permittivity, and pydefect 0.10.1 for the correction"}, "notes": ["At a charge of −1 or above, the vacancy's holes can bond the anions around it in many ways. So further starting structures brought those anions together, or moved one towards the empty site. The most promising new structures, if any, were also relaxed in r²SCAN, and count where it finds them clearly lower. A still lower one isn't ruled out.", "Only the nearest neighbours are listed, so longer bonds may be left out.", "The remaining notes are on the crystal's structure and ground state.", "Tb and Ho are calculated as trivalent, with their 4f electrons held in the core, so those moments and levels are left out. Their PAW files are pslibrary's, regenerated with an added f projector that was set by agreement with VASP.", "The gap in r²SCAN is typically 20 to 30% too narrow, by our tests."], "caution": "Some of these results are doubtful; see the notes after them.", "values": {"host_band_gap_eV": 1.9, "stable_charges": [1, -1, -3], "transition_levels": [{"charges": "+1/-1", "above_valence_band_eV": 0.82, "below_conduction_band_eV": 1.08}, {"charges": "-1/-3", "above_valence_band_eV": 1.07, "below_conduction_band_eV": 0.83}], "formation_energy_with_fermi_level_at_valence_band_top_eV": {"+1": 1.43, "0": 2.57, "-1": 3.06, "-3": 5.2}, "formation_energy_with_fermi_level_in_mid_gap_eV": 2.12, "growth_for_these_energies": {"favours_the_defect": "most", "chemical_potentials_from_elements_at_0_K_eV": {"Ho": -5.96}, "in_equilibrium_with": ["solid Ho₂S₃ (structure by analogy)", "solid Tb₂S₃ from the Materials Project", "solid TbS₂ from the Materials Project"]}, "opposite_growth": {"chemical_potentials_from_elements_at_0_K_eV": {"Ho": -2.29}, "in_equilibrium_with": ["solid Ho₂S₃ (structure by analogy)", "solid Tb₂S₃ from the Materials Project", "solid Tb₄HoS₇ from Alexandria"], "adds_to_formation_energy_eV": 3.68}}, "structure": {"cell": {"a": 10.966, "b": 3.925, "c": 11.233, "beta": 108.77}, "sites": [["Tb", "2e", 0.0452, 0.25, 0.1913], ["Ho", "2e", 0.1611, 0.25, 0.5843], ["Ho", "2e", 0.4343, 0.25, 0.3317], ["Ho", "2e", 0.682, 0.25, 0.0032], ["S", "2e", 0.1122, 0.25, 0.9626], ["S", "2e", 0.3973, 0.25, 0.5623], ["S", "2e", 0.4774, 0.25, 0.1127], ["S", "2e", 0.7433, 0.25, 0.7757], ["S", "2e", 0.8077, 0.25, 0.2509], ["S", "2e", 0.9184, 0.25, 0.5975]], "relaxed_in": "r²SCAN", "starting_structure": "a calculated one from the Alexandria database"}, "ground_state": {"method": "r²SCAN", "program": "our DFT code", "energy_above_hull_meV_per_atom": 3, "magnetic_order_without_4f_moments": "none"}, "notes_on_the_results": {"notes": ["Charges from +1 to −3 were calculated, in a supercell of 60 atoms whose images lie 11.0 Å apart. There, at one mean-value k-point, away from Γ, VASP relaxed 36 defect structures with PBEsol, and then, with r²SCAN, the best at each charge that the defect held. A relaxation stops, often at its first step in the second functional, once it is predicted to gain under 4 meV more in the first or 8 meV in the second, and that gain is counted. One that runs out of steps may have up to 50 meV left. The size correction (after Kumagai and Oba) uses a static permittivity of 14.6 to 17.7 by axis. Of three sites it is on the one that is lowest at a charge of −3, by 0.02 and 0.55 eV in PBEsol. Its other charges were started only there, and on another site its levels may differ.", "Aligned by the mean electrostatic potential, HSE06's valence-band top lies 0.36 eV below r²SCAN's, and its conduction-band bottom 0.10 eV above r²SCAN's, whose gap is 1.44 eV with the supercell's settings. The 4f electrons of Tb and Ho are held in the core, so any band edge, level or trapping that they would bring is left out. Unless it is said below, a deep level stays put while those edges move, so its depth changes by that edge's shift.", "The level (+1/−1) takes more than one electron at once (negative U), and there the charge 0 lies 0.32 eV higher. The level (−1/−3) takes more than one electron at once (negative U), and there the charge −2 lies 0.12 eV higher with its hole self-trapped (and its self-interaction taken out).", "At a charge of −3, its 6 nearest S (at first 2.64 to 2.76 Å away) move about 0.05 Å outwards. At a charge of −1, its 6 nearest S (at first 2.64 to 2.76 Å away) move by up to 0.2 Å outwards and 0.5 Å inwards, and two S have formed a bond of 2.10 Å. At a charge of +1, one S atom nearby moves 2.3 Å, into the empty site, and then has 2 S at 2.08 to 2.12 Å.", "These energies put the crystal 3 meV per atom above its competing phases of other formulas, which is within the functional's error, so it is taken as level with them, which narrows the chemical potentials' range or fixes them.", "The following capture's numbers are only for information, and aren't settled, since one of its two states is never stable. At a charge of −2 the defect can capture an electron from the conduction-band bottom, which frees 0.95 eV. The atoms then move, by 5.1 amu^½ Å in mass-weighted distance, and give 0.72 eV to phonons, so the emission peaks at 0.23 eV. Of that relaxation, 0.16 eV is the correction for the cell's size, mostly for the ions' polarisation beyond it. The motion and its forces are only those within the cell. By the forces that set off that motion, the phonons' mean energy is 24 meV, and so the Huang–Rhys factor is 30. That makes the band 0.31 eV wide at half its height in the cold, and 0.47 eV at 300 K. The two states' parabolas cross 0.02 eV up, which is the classical barrier to capture without light. Any error in HSE06's gap passes into these energies. This capture is at the level (−2/−3), 0.94 eV above the valence-band top and 0.95 eV below the conduction-band bottom. That isn't among the levels above, since the state at a charge of −2 misses being stable by 0.12 eV where it comes nearest. In that state the hole traps itself. It is shared by two S, which close from 3.46 to 2.99 Å and hold 49% and 22% of its orbital.", "With the Fermi level at the valence-band top, the formation energy is 4.25 eV at a charge of −2. By these runs that charge is never stable.", "With the Fermi level less than 0.16 eV below the conduction-band bottom its energy is below zero, so it would form until it had pushed the Fermi level back."], "on_the_method": {"known_error": "This sort of defect wasn't checked systematically, but donors' levels deeper than 0.1 eV were 0.4 eV from measured ones on average, and anion vacancies' 0.6 eV; formation energies were 0.5 eV off for Schottky and Frenkel pairs, nearly all in halides, and a like calculation of neutral oxygen vacancies was 0.8 eV off."}}, "run_times": {"this_property": ["Our DFT code, r²SCAN single point (20 atoms, 24 k-points): 16 s on 4 vCPUs (Intel Xeon).", "Our DFT code, HSE06 single point (20 atoms, 48 k-points): 2.0 min on 32 vCPUs (Intel Xeon).", "Our DFT code, r²SCAN single point with band energies (20 atoms, 48 k-points, bands at 4 k-points): 31 s on 4 vCPUs (Intel Xeon).", "Our DFT code, r²SCAN DFPT Γ-point phonons, permittivity and Born charges with their ground state (20 atoms, 48 k-points, 336-point k-mesh for the field's response in a reduced basis): 26 min on 16 vCPUs (Intel Xeon).", "pydefect, finite-size charge corrections, 46 runs: 1 to 4 s each on 4 vCPUs (AMD EPYC), summing to 85 s.", "Its runs, timed or not, include those on the perfect crystal, and any on an element, but not those behind its hull of competing phases."]}}